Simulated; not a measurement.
{"formula": "Y2PtZn", "space_group": "Fm-3m", "property": "optical response and colour of a metal", "method": {"name": "r²SCAN", "program": "dft", "known_error": "In our tests on 21 metals, its reflectance near 633 nm missed the measured one by 4 percentage points in the median, but by 19 to 28 in copper, TiN and AuAl₂, and in an earlier test by 38 in VN."}, "notes": ["The spectrum is that of independent particles, without local fields or spin–orbit coupling. The free electrons' damping isn't calculated, but taken as 0.1 eV. The transitions between bands are smeared by 0.1 eV, and their lifetimes, which would smooth peaks and dips, are left out.", "A reflectance is a flat surface's at normal incidence, and the colour is that of its mirror reflection in daylight. They and ε are means over polarisations. The film is free-standing and has that mean ε, and the sunlight is AM1.5G. The sphere is far smaller than the wavelength, and a value for a range is a mean over photon energy. The dip is the lowest clear local minimum from 390 to 750 nm, and its place is only rough.", "The lowest plasmon is taken as the first energy at which ε₁ rises through zero with an ε₂ under 2, or under 5 if that zero is sharp. The strongest peak of energy loss can lie far higher. Over 8 eV ε₁ often grazes zero, so the plasmon can be many eV wide, and another zero could have counted. Its energy hasn't been tested against measurement."], "caution": "The crystal's structure or ground state is in some doubt; see the notes after the results.", "values": {"unscreened_plasma_energy_of_free_electrons_eV": 4.13, "lowest_plasmon_eV": 12.09, "interband_onset_eV": null, "reflectance_percent": {"450 nm": 29, "550 nm": 35, "633 nm": 51, "650 nm": 52}, "permittivity_at_633_nm": {"ε1": -3.7, "ε2": 7.1}, "dip_in_reflectance": {"wavelength_nm": 480, "reflectance_percent": 27}, "interband_ε2": {"0.5 eV": 136, "0.75 eV": 61, "1 eV": 24, "1.25 eV": 11, "1.5 eV": 6.5, "2 eV": 6.7, "3 eV": 7.3, "5 eV": 8.8}, "plasmonic_quality_−ε1/ε2_at_633_nm": 0.52, "colour_CIELAB": {"L*": 68, "a*": 13, "b*": 11, "C*": 17}, "sunlight_absorbed_by_an_opaque_piece_percent": 40, "daylight_through_a_10_nm_film_percent": 55, "absorption_of_a_small_sphere_in_water_um2_per_um3": {"400 to 700 nm": 26, "700 to 1350 nm": 7.6}, "mean_interband_ε2_from_800_to_2500_nm": 40}, "structure": {"cell": {"a": 7.027}, "sites": [["Y", "8c", 0.25, 0.25, 0.25], ["Pt", "4a", 0, 0, 0], ["Zn", "4b", 0.5, 0.5, 0.5]], "relaxed_in": "r²SCAN", "starting_structure": "a calculated one from the Alexandria database"}, "ground_state": {"method": "r²SCAN", "program": "dft", "energy_above_hull_meV_per_atom": 41, "magnetic_order": "none"}, "notes_on_the_results": {"notes": ["The mean ε₁ first rises through zero at 2.30 eV, but with an ε₂ of 5.6 that is too damped to count as a plasmon. The lowest zero that is sharp, or has little loss, is the plasmon at 12.09 eV.", "Up to 8 eV, the mean ε₂ of the transitions between bands has a local peak of 12 at 4.5 eV. It is already over 1 at 0.3 eV, the lowest energy that is looked at, so no onset is given. A clear window, in which it stays under 1 just above the plasmon, is looked for only where the plasmon lies under 5 eV.", "Between 0.5 and 5 eV, a small sphere of it in water absorbs with its most prominent peak at 2.16 eV, where its cross-section for each volume is 35 μm² per μm³ and ε is −1.6 + 6.0i. By 5 eV that cross-section has risen further, to 58. The sphere's plasmon needs ε₁ near −3.5 and a small ε₂.", "The remaining notes are on the crystal's structure and ground state.", "The crystal lies 41 meV per atom above another structure of this formula, one from Alexandria in space group P2_1/m."]}, "run_times": {"this_property": ["r²SCAN single point with independent-particle optics (4 atoms, 9×9×9 k-mesh, 68 bands, k·p interpolation between the k-points): 37 s on 4 vCPUs (Intel Xeon)."]}}